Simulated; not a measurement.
{"property": "formation energy and charge levels of a defect in a 2D semiconductor or insulator", "host": "monolayer HfS₂ (1T)", "formula": "HfS2", "defect": "Nb on a site of Hf beside Cl on a site of S", "symbol": "Nb_Hf–Cl_S", "series": ["Atoms on a site of Hf, beside Cl on a site of S, in monolayer HfS₂, with what is put in changing", "Monolayers with Nb on the site of a cation beside Cl on the site of an anion, with the host changing"], "method": "Plane-wave PAW DFT in our DFT code, on a free-standing monolayer that repeats only in its plane, with no symmetry and no vibrations. r²SCAN+rVV10 made 56 rough relaxations in a cell of 36 sites at one k-point, from different sites, remade bonds, random moves and net spins, and from the lowest neutral shapes among 120 relaxations in a learned potential. The search had no starts from the learned potential PET-MAD. In 3,051 other cases its starts gave a neutral form over 0.1 eV (4% of a typical gap) below the other first starts' in 1.0%, and such a form of another defect in 2.4%. That test covered only neutral states. r²SCAN+rVV10 relaxed the lowest few at each charge in the main cell of 108 sites at Γ, and HSE06, which has no dispersion here, relaxed the lowest few of those, and each charge's shape at the next. r²SCAN+rVV10 also tried HSE06's lowest. rev-vdW-DF2 relaxed only r²SCAN+rVV10's lowest, or failing that HSE06's. Each of these three functionals has its own lattice, which is held. Forces were brought under 0.025 eV/Å. The charges from −2 to +2 were tried. The screened hybrid is a single point on HSE06's structure. It is r²SCAN with a share of exact exchange that follows the sheet's calculated screening, from 10% at short range to 100% at long range. Spin–orbit coupling is only in the values that name it, which are single points with any moment along the normal. Each listed charge's lowest state in the main cell was tested by our DFT code's search for lower electronic states. A charged cell is corrected to a lone defect by our own form of the dielectric-slab correction (after Komsa and others, Phys. Rev. X 4, 031044), with r²SCAN+rVV10's static polarisabilities and the far atoms' potentials.", "lab_check_and_known_error": "This kind missed its lab check for levels, sites and ionisation energies, and passed it for the type of doping. The levels were measured by tunnelling in Mo and W dichalcogenides on substrates, while these sheets are free, and are themselves uncertain by 0.1 to 0.35 eV. With spin–orbit shifts added, HSE06's one-electron levels missed 21 measured depths by 0.30 eV on average (14% of the gap, against a mark of 10%), mostly by being shallower, and ordered 87% of clearly different pairs rightly. Its charge transition levels missed 12 by 0.29 eV (15%), the screened hybrid's by 0.27 (14%), and both ordered only 55% rightly. HSE06 had the measured type of doping in 24 of 26 cases, and the site, shape or spin in 10 of 14, some of them measured on thicker crystals, and two hosts' ionisation energies missed by 3% on average. Before doubtful measurements were set aside those were 25 of 29, 10 of 15 and, for three hosts, 6%. No formation energy was checked against a measurement. In r²SCAN+rVV10, and mostly in Mo and W dichalcogenides, a cell about twice as large moved formation energies and levels by 0.02 eV on average (under 1% of the mean energy or gap), though a shallow carrier's can move by 0.2. In that functional VASP repeated 49 formation energies to 0.02 eV on average (0.7% of their mean size), and 99 levels to under 0.01 eV (0.3% of the gap). In 59 cases from across this kind, a search with three times the starts found an HSE06 state that was over 0.1 eV lower (4% of a typical gap) at 10 of 195 charges, by up to 0.85 eV, though at none in a Mo or W dichalcogenide.", "definitions": "A defect counts as named while its guests stay near their sites and no other atom leaves its own by most of a bond. Other defects of the same atoms, such as swaps, weren't searched in full. Charge transition levels are thermodynamic, between the lowest shapes and spins found at each charge, and include the weakly screened energy of charging a sheet in vacuum. Of the band gaps, only the screened hybrid's and G₀W₀'s have that energy too, so a level just beyond another method's edge (a negative depth) can be inside a free sheet's gap. The screened hybrid's depths can be a few tenths of an eV too large, as its gap is mostly wider than G₀W₀'s and lacks spin–orbit coupling. A substrate or a dielectric would narrow the gap, and make donors and acceptors shallower. A carrier spreads over the cell if its mean weight on the outer half of the atoms is over 60% of that on all. A charge that is only such a carrier isn't counted, and a method that doesn't hold a charge has no value for its levels. A defect that is positive at mid-gap acts as a donor, and one that is negative as an acceptor, while a neutral one may still be a deep trap. There two charges are given where a level lies within 0.1 eV, and a neutral defect's spread carrier counts as given up. The screening length is 2π times the in-plane polarisability. One-electron levels are Kohn–Sham eigenvalues above that method's valence band, aligned by the far atoms with no charge correction. They're among the ten bands on either side of the last filled one, less those that spread over the cell. Without spin or spin–orbit coupling each holds two electrons. HSE06's solid reservoirs have r²SCAN+rVV10's cells, which are scaled to its own minimum unless they hold layers, chains or molecules. In a limit that is rich in one of the host's elements, the monolayer sets the other's, and no further compound is considered. A method in which the monolayer is unstable against its elements has no such limits. Heights count from the bent sheet, and nearest atoms are in Å from the defect's middle, with z along the normal. Moments are Hirshfeld's. A small v is a vacancy.", "notes": ["In HSE06 the level to the charge -2 lies well inside the conduction band, and isn't listed."], "host_values": {"lattice_constants_Å": {"HSE06": [3.649], "r²SCAN+rVV10": [3.633], "rev-vdW-DF2": [3.629]}, "bonds_in_HSE06_Å": {"Hf–S": [2.55]}, "band_gap_eV": {"HSE06": 2.18, "screened hybrid": 3.05, "r²SCAN+rVV10": 1.63, "rev-vdW-DF2": 1.22, "r²SCAN+rVV10 with spin–orbit coupling": 1.56, "G₀W₀ from r²SCAN, on HSE06's structure": 3.04}, "valence_band_from_the_vacuum_eV": {"HSE06": -7.06, "screened hybrid": -7.5, "r²SCAN+rVV10": -6.71, "rev-vdW-DF2": -6.52, "r²SCAN+rVV10 with spin–orbit coupling": -6.64}, "static_screening_length_in_r²SCAN+rVV10_Å": 101.8, "carriers_trapped_by_the_perfect_sheet": {"about": "In the same cells and methods, the sheet with no defect was searched for a pair of holes or of electrons that traps itself, from joined atoms and broken bonds, and in HSE06 for a single carrier, from a few distortions. A positive depth means that they are lower trapped than in the band, and a negative one that the state is metastable. No barrier to trapping was calculated, and none of this was checked against a measurement.", "states": [{"carriers": "two holes", "structure_in_HSE06": "Of the host's atoms, these have drawn together: S–S from 3.65 to 2.09 Å. Of the host's atoms, these have drawn apart: Hf–S from 2.55 to 3.66 Å (×2). The sheet bends by 0.2 Å across the cell.", "transition": "(+2/0)", "above_the_valence_band_eV": {"HSE06": -0.27, "screened hybrid": 0.06, "r²SCAN+rVV10": -0.7}}]}, "formation_energy_eV_per_formula_unit": {"HSE06": -5.32, "r²SCAN+rVV10": -5.21, "rev-vdW-DF2": -4.72}}, "formation_energy_when_neutral_eV": {"from bcc Nb, Cl₂ gas, hcp Hf and α-S": {"HSE06": 1.93, "r²SCAN+rVV10": 1.77, "rev-vdW-DF2": 1.73}, "on the two limits": "They are lower bounds, since a guest's own compounds with the host's elements may form first, which can raise them by several eV.", "Hf-rich, with Nb from bcc Nb and Cl from Cl₂ gas": {"HSE06": -0.73, "r²SCAN+rVV10": -0.83, "rev-vdW-DF2": -0.63}, "S-rich, with Nb from bcc Nb and Cl from Cl₂ gas": {"HSE06": -3.38, "r²SCAN+rVV10": -3.43, "rev-vdW-DF2": -2.99}}, "energy_to_part_it_into_its_two_neutral_defects_eV": {"HSE06": 0.61, "r²SCAN+rVV10": 0.42, "rev-vdW-DF2": 0.21}, "charge_with_the_Fermi_level_at_mid_gap": {"HSE06": "+1", "screened hybrid": "+1", "r²SCAN+rVV10": "+1", "rev-vdW-DF2": "+1"}, "charges_stable_within_the_gap": {"HSE06": [2, 1, 0, -1], "screened hybrid": [2, 1, 0, -1]}, "charge_transition_levels": [{"transition": "(+2/+1)", "from_the_vacuum_eV": {"HSE06": -6.33, "screened hybrid": -6.34, "r²SCAN+rVV10": -6.19, "rev-vdW-DF2": -6.13, "r²SCAN+rVV10 with spin–orbit coupling": -6.19}, "above_the_valence_band_eV": {"HSE06": 0.73, "screened hybrid": 1.16, "r²SCAN+rVV10": 0.52, "rev-vdW-DF2": 0.39, "r²SCAN+rVV10 with spin–orbit coupling": 0.46}, "below_the_conduction_band_eV": {"HSE06": 1.45, "screened hybrid": 1.9, "r²SCAN+rVV10": 1.1, "rev-vdW-DF2": 0.83, "r²SCAN+rVV10 with spin–orbit coupling": 1.11}}, {"transition": "(+1/0)", "from_the_vacuum_eV": {"HSE06": -5.73, "screened hybrid": -5.78, "r²SCAN+rVV10": -5.75, "rev-vdW-DF2": -5.76, "r²SCAN+rVV10 with spin–orbit coupling": -5.75}, "above_the_valence_band_eV": {"HSE06": 1.32, "screened hybrid": 1.71, "r²SCAN+rVV10": 0.96, "rev-vdW-DF2": 0.76, "r²SCAN+rVV10 with spin–orbit coupling": 0.89}, "below_the_conduction_band_eV": {"HSE06": 0.86, "screened hybrid": 1.34, "r²SCAN+rVV10": 0.67, "rev-vdW-DF2": 0.46, "r²SCAN+rVV10 with spin–orbit coupling": 0.67}}, {"transition": "(0/-1)", "from_the_vacuum_eV": {"HSE06": -5.05, "screened hybrid": -5.09, "r²SCAN+rVV10": -5.15, "rev-vdW-DF2": -5.32, "r²SCAN+rVV10 with spin–orbit coupling": -5.14}, "above_the_valence_band_eV": {"HSE06": 2.0, "screened hybrid": 2.4, "r²SCAN+rVV10": 1.56, "rev-vdW-DF2": 1.2, "r²SCAN+rVV10 with spin–orbit coupling": 1.5}, "below_the_conduction_band_eV": {"HSE06": 0.18, "screened hybrid": 0.65, "r²SCAN+rVV10": 0.07, "rev-vdW-DF2": 0.02, "r²SCAN+rVV10 with spin–orbit coupling": 0.07}}], "agreement_of_the_methods": "HSE06, r²SCAN+rVV10 and rev-vdW-DF2 agree on the sign of the formation energy from the elements, and span 0.20 eV, or 10% of the largest. HSE06, screened hybrid, r²SCAN+rVV10 and rev-vdW-DF2 agree on its charge at mid-gap. From the vacuum, the 4 functionals' (+2/+1) levels span 0.21 eV, or 10% of HSE06's gap. From the vacuum, the 4 functionals' (+1/0) levels span 0.05 eV, or 2% of HSE06's gap. From the vacuum, the 4 functionals' (0/-1) levels span 0.27 eV, or 12% of HSE06's gap.", "states": [{"charge": 2, "method": "HSE06", "net_spin_μB": 0, "structure": "One Nb lies 0.27 Å along the normal and 0.30 Å sideways from a site of Hf, with 5 S at 2.25, 2.42 (×2) and 2.44 (×2) Å, 1 Cl at 3.00 Å and 6 Hf at 3.54 (×2), 3.68 (×2) and 4.03 (×2) Å. One Cl lies on a site of S, with 2 Hf at 2.64 Å and 1 Nb at 3.00 Å. The two sites are 2.55 Å apart. The Nb and the Cl are 3.00 Å apart.", "Bader_charges_e": ["Nb +2.09", "Cl -0.70"], "one_electron_levels_in_the_gap_eV": {"HSE06": ["1.82: empty, 41% on Nb, 37% on S, 22% on Hf", "1.96 (×2): empty, 40% on S, 31% on Nb, 29% on Hf"], "r²SCAN+rVV10 with spin–orbit coupling": ["1.17 (×2): empty", "1.29 (×2): empty", "1.32 (×2): empty"]}, "charge_correction_eV": 1.88, "nearest_atoms": ["Nb 0.00 -1.22 -0.30", "Cl 0.00 1.22 1.44", "S 0.00 -3.07 -1.58", "S 1.67 -1.92 1.31", "S -1.67 -1.92 1.31", "S 1.71 0.13 -1.41", "S -1.71 0.13 -1.41", "Hf 1.89 2.33 -0.03", "Hf -1.89 2.33 -0.03", "S 0.00 3.27 -1.42", "Hf 1.91 -4.17 0.04", "Hf -1.91 -4.17 0.05", "S 3.60 1.16 1.40", "S -3.60 1.16 1.41", "S 1.82 4.35 1.43", "S -1.82 4.35 1.43", "Hf 3.66 -0.92 -0.06", "Hf -3.66 -0.92 -0.05"]}, {"charge": 1, "method": "HSE06", "net_spin_μB": 1, "structure": "One Nb lies 0.23 Å along the normal and 0.26 Å sideways from a site of Hf, with 5 S at 2.28, 2.49 (×2) and 2.51 (×2) Å, 1 Cl at 2.87 Å and 6 Hf at 3.53 (×2), 3.59 (×2) and 3.96 (×2) Å. One Cl lies on a site of S, with 2 Hf at 2.66 Å and 1 Nb at 2.87 Å. The two sites are 2.54 Å apart. The Nb and the Cl are 2.87 Å apart.", "largest_moments_μB": ["Nb 0.70"], "Bader_charges_e": ["Nb +1.91", "Cl -0.71"], "one_electron_levels_in_the_gap_eV": {"HSE06": ["0.79: up, filled, 51% on Nb, 38% on S, 11% on Hf", "2.04 (×2): up, empty, 40% on S, 37% on Hf, 24% on Nb"], "r²SCAN+rVV10 with spin–orbit coupling": ["0.78: filled", "1.25: empty", "1.30: empty", "1.41: empty", "1.45: empty"]}, "charge_correction_eV": 0.47, "nearest_atoms": ["Nb 0.00 -1.18 -0.27", "Cl 0.00 1.18 1.36", "S 0.00 -3.09 -1.53", "S 1.72 -1.94 1.36", "S -1.72 -1.94 1.36", "S 1.76 0.13 -1.48", "S -1.76 0.13 -1.48", "Hf 1.90 2.29 -0.14", "Hf -1.90 2.29 -0.14", "Hf -1.89 -4.15 0.07", "Hf 1.89 -4.15 0.07", "S 0.00 3.29 -1.48", "Hf -3.58 -0.93 -0.05", "Hf 3.58 -0.93 -0.05", "S 3.59 1.19 1.38", "S -3.59 1.19 1.38", "S -1.82 4.31 1.38", "S 1.82 4.31 1.38"], "next_states_found": [{"higher_by_eV": {"HSE06": 0.04}, "net_spin_μB": 1, "structure": "One Nb lies 0.07 Å along the normal and 0.19 Å sideways from a site of Hf, with 5 S at 2.39, 2.42, 2.49 (×2) and 2.54 Å, 1 Cl at 2.74 Å and 6 Hf at 3.46, 3.55, 3.65 (×2), 3.89 and 3.91 Å. One Cl lies on a site of S, with 2 Hf at 2.69 Å and 1 Nb at 2.74 Å. The two sites are 2.54 Å apart. The Nb and the Cl are 2.75 Å apart."}]}, {"charge": 0, "method": "HSE06", "net_spin_μB": 2, "structure": "One Nb lies 0.16 Å sideways from a site of Hf, with 5 S at 2.50 (×3) and 2.56 (×2) Å, 1 Cl at 2.69 Å and 6 Hf at 3.44 (×2), 3.62 (×2) and 3.84 (×2) Å. One Cl lies on a site of S, with 2 Hf at 2.68 Å and 1 Nb at 2.69 Å. The two sites are 2.54 Å apart. The Nb and the Cl are 2.70 Å apart.", "largest_moments_μB": ["Nb 1.31", "S 0.11", "Hf 0.09", "Hf 0.09", "S 0.05", "S 0.05"], "Bader_charges_e": ["Nb +1.74", "Cl -0.71"], "one_electron_levels_in_the_gap_eV": {"HSE06": ["0.95 (×2): up, filled, 50% on Nb, 34% on S, 14% on Hf", "2.09: up, empty, 41% on Hf, 39% on S, 19% on Nb"], "r²SCAN+rVV10 with spin–orbit coupling": ["0.89: filled", "0.93: filled", "1.39: empty"]}, "nearest_atoms": ["Nb 0.00 -1.14 -0.03", "Cl 0.00 1.14 1.41", "S -1.83 -2.02 1.43", "S 1.82 -2.02 1.43", "S 0.01 -3.14 -1.53", "S -1.78 0.04 -1.44", "S 1.79 0.04 -1.44", "Hf 1.91 2.20 -0.13", "Hf -1.91 2.20 -0.14", "Hf -1.78 -4.08 -0.03", "Hf 1.78 -4.08 -0.02", "S 0.01 3.20 -1.47", "S -1.82 4.25 1.38", "S 1.82 4.25 1.38", "S 3.61 1.14 1.40", "S -3.61 1.14 1.39", "Hf -3.62 -0.98 -0.05", "Hf 3.62 -0.98 -0.03"]}, {"charge": -1, "method": "HSE06", "net_spin_μB": 3, "structure": "One Nb lies 0.19 Å sideways from a site of Hf, with 5 S at 2.50, 2.54 (×2) and 2.60 (×2) Å, 1 Cl at 2.72 Å and 6 Hf at 3.38 (×2), 3.53 (×2) and 3.85 (×2) Å. One Cl lies on a site of S, with 2 Hf at 2.67 Å and 1 Nb at 2.72 Å. The two sites are 2.55 Å apart. The Nb and the Cl are 2.71 Å apart.", "largest_moments_μB": ["Nb 1.70", "Hf 0.15", "Hf 0.15", "S 0.12", "S 0.09", "S 0.09", "Hf 0.09"], "Bader_charges_e": ["Nb +1.55", "Cl -0.72"], "one_electron_levels_in_the_gap_eV": {"HSE06": ["1.25 (×2): up, filled, 46% on Nb, 33% on S, 19% on Hf", "1.39: up, filled, 48% on Nb, 33% on S, 18% on Hf"], "r²SCAN+rVV10 with spin–orbit coupling": ["1.08 (×2): filled", "1.20: filled"]}, "charge_correction_eV": 0.46, "nearest_atoms": ["Nb 0.00 -1.15 -0.06", "Cl 0.00 1.15 1.38", "S 0.00 -3.15 -1.56", "S -1.83 -2.03 1.48", "S 1.83 -2.03 1.48", "S -1.79 0.08 -1.49", "S 1.79 0.08 -1.49", "Hf 1.90 2.19 -0.17", "Hf -1.90 2.19 -0.18", "Hf 1.76 -4.03 -0.02", "Hf -1.76 -4.03 -0.01", "Hf -3.52 -0.98 -0.03", "Hf 3.53 -0.98 -0.03", "S 0.00 3.24 -1.50", "S -3.59 1.17 1.39", "S 3.59 1.17 1.39", "S -1.82 4.26 1.36", "S 1.82 4.26 1.36"], "next_states_found": [{"higher_by_eV": {"HSE06": 0.28}, "net_spin_μB": 1, "structure": "One Nb lies 0.23 Å sideways from a site of Hf, with 5 S at 2.48, 2.51 (×2) and 2.59 (×2) Å, 1 Cl at 2.73 Å and 6 Hf at 3.34 (×2), 3.56 (×2) and 3.88 (×2) Å. One Cl lies on a site of S, with 2 Hf at 2.67 Å and 1 Nb at 2.73 Å. The two sites are 2.54 Å apart. The Nb and the Cl are 2.74 Å apart."}]}], "run_times": ["r²SCAN+rVV10 single point in our DFT code (36 atoms): 14 s on 4 vCPUs (AMD EPYC).", "r²SCAN+rVV10 rough relaxations of the search, up to eight in turn, in our DFT code, 14 runs (36 atoms): 63 to 1,775 s each on 4 vCPUs (AMD EPYC 9755).", "relaxations with a learned potential, and not DFT (36 atoms): 5 s on one shared H100.", "r²SCAN+rVV10 single point in our DFT code, 6 runs (108 atoms): 43 to 250 s each on 16 vCPUs (AMD EPYC, AMD EPYC 9755).", "r²SCAN+rVV10 relaxation in our DFT code, 9 runs (108 atoms): 171 to 1,011 s each on 16 vCPUs (AMD EPYC 9755).", "HSE06 single point in our DFT code (108 atoms): 17 s on one H200.", "HSE06 relaxation in our DFT code, 11 runs (108 atoms): 14 to 43 s each on one H100.", "HSE06 search for a lower electronic state in our DFT code, 5 runs (108 atoms): 37 to 96 s each on one H100.", "r²SCAN+rVV10 search for a lower electronic state in our DFT code, 4 runs (108 atoms): 409 to 852 s each on 16 vCPUs (AMD EPYC 9755).", "screened hybrid single point in our DFT code (108 atoms): 38 s on one H200.", "screened hybrid single point with a search for a lower electronic state in our DFT code, 5 runs (108 atoms): 43 to 159 s each on one H100.", "rev-vdW-DF2 single point in our DFT code (108 atoms): 30 s on 16 vCPUs (AMD EPYC).", "rev-vdW-DF2 relaxation with a search for a lower electronic state in our DFT code, 5 runs (108 atoms): 134 to 604 s each on 16 vCPUs (AMD EPYC 9755).", "r²SCAN+rVV10 spin–orbit single point in our DFT code (108 atoms): 22 s on one H100.", "r²SCAN+rVV10 spin–orbit single point with a search for a lower electronic state in our DFT code, 4 runs (108 atoms): 22 to 63 s each on one H100."]}